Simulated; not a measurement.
{"formula": "GeSi2S6", "space_group": "C2/c", "property": "Seebeck coefficient against doping and temperature", "of": {"carriers": "electrons"}, "method": {"name": "Boltzmann equation at a constant relaxation time, on HSE06's bands with spin–orbit coupling, as our own script fitted them to its levels and r²SCAN's", "program": "The DFT code and BoltzTraP2 26.3.1", "known_error": "In our only tests with gaps over 1 eV in r²SCAN, on three oxides and TiCoSb, whose gaps reach 2.2 eV, it fell short of all 14 measured coefficients, typically by a third. Our checks add no k-points between the lines that a note describes, so a value can occasionally be off by several times what they show, above all where many bands cross near an edge, as in a supercell."}, "notes": ["Each mass is that of one parabolic band with as many electrons and the same conductivity or Seebeck coefficient.", "The values without an axis are for grains of all orientations side by side. In so low a symmetry the axes are the conductivity's principal ones, which are found anew at each doping and temperature.", "While one sign of carrier conducts, the coefficient depends on how the relaxation time changes with energy, and not on its length. The second set of values has scattering in proportion to the density of states, which in doped crystals missed measurements by more, nearly always falling short, and sometimes had the wrong sign.", "Doping only moves the Fermi level in the static crystal's bands, which is crude at 10²¹ per cm³. Phonon drag and polarons are left out, and whether the crystal can be so doped or so heated isn't calculated.", "The remaining notes are on the crystal's structure and ground state.", "The gap in r²SCAN is typically 20 to 30% too narrow, by our tests."], "values": {"net_doping_per_cm3": [1e+18, 1e+19, 1e+20, 1e+21], "seebeck_coefficient_microvolt_per_K": {"300 K": [-448, -256, -114, -60], "600 K": [-591, -396, -223, -95], "900 K": [-670, -473, -284, -116]}, "seebeck_coefficient_with_scattering_by_density_of_states_microvolt_per_K": {"300 K": [-388, -196, -36, -34], "600 K": [-486, -289, -109, -51], "900 K": [-562, -364, -178, -73]}, "seebeck_coefficient_by_axis_microvolt_per_K": {"best conducting": {"300 K": [-453, -262, -124, -73], "600 K": [-610, -415, -244, -109], "900 K": [-692, -494, -304, -129]}, "second": {"300 K": [-438, -245, -92, -26], "600 K": [-548, -352, -173, -49], "900 K": [-614, -417, -226, -61]}, "third": {"300 K": [-445, -254, -114, -21], "600 K": [-576, -380, -202, -42], "900 K": [-637, -440, -248, -68]}}, "conductivity_over_relaxation_time_1e18_per_ohm_m_s": {"300 K": [0.044, 0.43, 3.8, 24], "600 K": [0.034, 0.34, 3.1, 22], "900 K": [0.027, 0.27, 2.6, 20]}, "conductivity_over_relaxation_time_by_axis_1e18_per_ohm_m_s": {"best conducting": {"300 K": [0.075, 0.74, 6.8, 54], "600 K": [0.064, 0.64, 6.1, 52], "900 K": [0.056, 0.56, 5.5, 49]}, "second": {"300 K": [0.036, 0.35, 2.8, 9.3], "600 K": [0.023, 0.22, 1.9, 7.5], "900 K": [0.014, 0.14, 1.3, 6.4]}, "third": {"300 K": [0.022, 0.21, 1.8, 8.8], "600 K": [0.016, 0.16, 1.4, 7.5], "900 K": [0.011, 0.11, 1.0, 6.2]}}, "fermi_level_above_the_conduction_band_bottom_eV": {"300 K": [-0.07, 0.0, 0.1, 0.25], "600 K": [-0.21, -0.09, 0.05, 0.23], "900 K": [-0.39, -0.21, -0.02, 0.21]}, "conductivity_mass_in_electron_masses": {"300 K": [0.64, 0.65, 0.74, 1.2], "600 K": [0.82, 0.83, 0.9, 1.3], "900 K": [1.0, 1.0, 1.1, 1.4]}, "seebeck_mass_in_electron_masses": {"300 K": [0.7, 0.71, 0.91, 2.1], "600 K": [1.1, 1.1, 1.3, 1.7], "900 K": [1.3, 1.3, 1.4, 1.4]}, "highest_power_factor_over_relaxation_time_1e10_W_per_m_K2_s": {"300 K": 10, "600 K": 23, "900 K": 31}, "doping_at_that_power_factor_per_cm3": {"300 K": 6e+20, "600 K": 5e+20, "900 K": 5e+20}, "seebeck_coefficient_at_that_power_factor_microvolt_per_K": {"300 K": -81, "600 K": -131, "900 K": -163}, "with_a_coefficient_of_at_least_100_microvolt_per_K": {"highest_power_factor_over_relaxation_time_1e10_W_per_m_K2_s": {"300 K": 7.4}, "doping_at_that_power_factor_per_cm3": {"300 K": 2e+20}, "seebeck_coefficient_at_that_power_factor_microvolt_per_K": {"300 K": -100}}, "gap_of_these_bands_eV": 2.77}, "structure": {"cell": {"a": 12.438, "b": 12.749, "c": 5.824, "beta": 116.71}, "sites": [["Ge", "4e", 0, 0.2118, 0.25], ["Si", "8f", 0.2203, 0.4191, 0.3531], ["S", "8f", 0.0993, 0.1031, 0.5835], ["S", "8f", 0.1194, 0.2913, 0.1137], ["S", "8f", 0.1698, 0.4324, 0.6561]], "relaxed_in": "r²SCAN", "starting_structure": "a calculated one from the Alexandria database"}, "ground_state": {"method": "r²SCAN", "program": "dft", "energy_above_hull_meV_per_atom": 64, "magnetic_order": "none"}, "notes_on_the_results": {"notes": ["The bands are r²SCAN's, corrected by a fit to HSE06's own levels at 36 k-points. Near the edges the fit misses a point that is left out of it by about 3 meV, on average.", "The bands have a gap of 2.77 eV, against a gap of 2.06 eV in r²SCAN with spin–orbit coupling.", "Within 0.3 eV of their bottom, the conduction bands have minima at the zone-boundary point k = (0, 1, 0) (one valley) and at a point near k = (0.25, 0, −0.35) (2 valleys, 0.15 eV higher). Here k is in the reciprocal axes of the conventional cell. Valleys with a barrier of under 15 meV between them count as one. Where two bands cross, the interpolation can make the crossing look like a valley.", "The sums count the calculated bands' states within 1.2 eV of the band edges, with BoltzTraP2's limit on the Fermi function's argument (fd._FD_XMAX) set to 60. For the second set, our script finds the mean squared velocity at each energy in bins of 0.005 meV, on up to eight randomly shifted k-meshes.", "BoltzTraP2 interpolated the bands from 3,085 k-points that symmetry leaves distinct, and misses further points near the edges by about 1 meV. The crystal's lattice planes lie up to 8.4 Å apart, so each k-point near a band edge was put on a line of 16 across the zone, at right angles to those planes. As a check, the sums were repeated with lines of half as many, with other random shifts. That changes the given tables of Seebeck coefficients and conductivities by 1% or less, with a coefficient's size taken as at least 86 μV/K and at most 500.", "The highest power factor is sought among the dopings of 10¹⁷ to 10²¹ per cm³ that give the coefficient the carriers' own sign, and leave the Fermi level within 0.5 eV of the gap. At 300 K its coefficient is under 100 μV/K in size, so the carriers' own conduction of heat would leave a poor thermoelectric."]}, "run_times": {"this_property": ["r²SCAN+SOC single point with band energies, 5 runs (18 atoms, 24 k-points): from 16 s (bands at 6 k-points) to 2.0 min (bands at 93 k-points) on 16 vCPUs, summing to 4.8 min.", "Gaussian-process model of a hybrid's correction to the bands, 3 runs: 2 s each on 4 vCPUs (AMD EPYC), summing to 6 s.", "HSE06+SOC single point with band energies, 2 runs (18 atoms, 12 k-points, light settings): 1.8 min (bands at 12 k-points) and 4.7 min (bands at 18 k-points) on 16 vCPUs.", "r²SCAN+SOC single point with band energies, 23 runs (18 atoms, 24 k-points): from 51 s (bands at 122 k-points) to 3.8 min (bands at 123 k-points) on 16 vCPUs (Intel Xeon), summing to 51 min.", "BoltzTraP2, band interpolation and Boltzmann transport, 2 runs (18 atoms, 11 bands): 33 s (1,481 irreducible k-points) and 1.8 min (3,085 irreducible k-points) on 4 vCPUs (Intel Xeon).", "BoltzTraP2, band interpolation and search for valleys (18 atoms, 11 bands, 270 irreducible k-points): 5 s on 4 vCPUs (Intel Xeon).", "Together these used 17 vCPU-hours."]}}